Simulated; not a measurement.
{"formula": "Bi4As2S3", "space_group": "P-3m1", "property": "refractive index and optical absorption", "method": {"name": "r²SCAN with spin–orbit coupling, by independent particles, with the shift that would give HSE06's gap without the coupling, and without excitons, local fields or phonons", "program": "dft", "known_error": "In our tests it missed 15 measured gaps of compounds of Tl, Pb or Bi by 0.4 eV on average, mostly too low, and eight refractive indices were 4% too high."}, "notes": ["Each transition is smeared by 0.1 eV, which limits how well an onset is placed.", "Local fields would lower the index and the absorption most for light polarised perpendicular to its layers. In our tests on four layered semiconductors, that index less the one within the layers was 0.2 to 0.6 too high, so a large birefringence may be half the real one, and a small one many times too small or of the wrong sign.", "The remaining notes are on the crystal's structure and ground state.", "Without spin–orbit coupling, the gap in r²SCAN+rVV10 of a compound of Pb, Bi or Po can be far wider than the real one, as it is in PbTe and Bi₂Te₃.", "With spin–orbit coupling a gap in r²SCAN+rVV10 is usually too narrow, so it needn't be nearer the real one than the gap without."], "caution": "The crystal's structure or ground state is in some doubt; see the notes after the results.", "structure": {"cell": {"a": 4.109, "c": 16.236}, "sites": [["Bi", "2c", 0, 0, 0.334], ["Bi", "2d", "1/3", "2/3", 0.1126], ["As", "2d", "1/3", "2/3", 0.7886], ["S", "1a", 0, 0, 0], ["S", "2d", "1/3", "2/3", 0.418]], "relaxed_in": "r²SCAN+rVV10", "starting_structure": "a calculated one from the Alexandria database"}, "values": {"refractive_index_at_long_wavelengths": 6.57, "electronic_permittivity": 43.2, "refractive_index_at_589_nm": 5.01, "refractive_index_at_589_nm_by_polarisation": {"across c": 4.84, "along c": 5.4}, "birefringence_at_long_wavelengths": 1.464, "birefringence_at_589_nm": 0.554, "abbe_number": null, "onset_of_direct_absorption_at_1_per_μm_eV": 0.37, "onset_above_band_gap_eV": 0.22, "onset_of_direct_absorption_at_10_per_μm_eV": 0.82, "direct_absorption_at_589_nm_per_μm": 85, "efficiency_of_an_ideal_solar_cell_0.5_μm_thick_by_direct_absorption_percent": 0.5}, "ground_state": {"method": "r²SCAN+rVV10", "program": "dft", "energy_above_hull_meV_per_atom": 60, "magnetic_order": "none"}, "notes_on_the_results": {"notes": ["Every transition is moved up by 0.13 eV, which without the coupling would make the least direct gap 1.09 eV, as in HSE06. The coupling narrows r²SCAN's least direct gap by 0.72 eV, to 0.24 eV, which the shift makes 0.37 eV. It narrows r²SCAN's band gap by 0.76 eV, and the same change turns the 0.91 eV in HSE06 into 0.15 eV.", "Some polarisation reaches 1 per μm at 0.37 eV, and at 0.69 eV all of them do, a spread of 0.32 eV. By axis, it is first reached at 0.37 eV across c and 0.69 eV along c.", "Up to 7 eV, the mean ε₂, smoothed, has a peak of 47 at 1.8 eV.", "Light of 589 nm lies above the direct gap, so the index there is the real part of a complex one, which we haven't tested and which can change fast with the wavelength. The mean index doesn't rise from 656 nm to 486, where it is 5.21 and 3.56, so it has no Abbe number.", "Sunlight (AM1.5G) offers 69.0 mA/cm² above the band gap of 0.15 eV, of which a film 500 nm thick on a mirror, with no reflection at its front, absorbs 67.3 by direct transitions. With only the radiative loss of a perfect absorber with that gap, a film's efficiency would be 0.5%.", "Without the coupling, by the same functional and shift, absorption would reach 1 per μm at 1.13 eV, which is 0.22 eV above its band gap of 0.91 eV; at 589 nm the absorption would be 83 per μm and the index 7.22; a film's efficiency would be 24.6%.", "The remaining notes are on the crystal's structure and ground state.", "The crystal's relaxation moved far from the starting structure."]}, "run_times": {"this_property": ["r²SCAN single point, 2 runs (9 atoms): 4 s (72 k-points) and 9 s (225 k-points) on 4 vCPUs (AMD EPYC).", "r²SCAN single point with band energies (9 atoms, 144 k-points, bands at 96 k-points): 6 s on 16 vCPUs (AMD EPYC).", "r²SCAN single point with band energies, 2 runs (9 atoms, 144 k-points): 11 s (bands at 51 k-points) and 11 s (bands at 36 k-points) on 4 vCPUs (AMD EPYC).", "HSE06 single point with band energies (9 atoms, 98 k-points, bands at 6 k-points): 2.4 min on 16 vCPUs (AMD EPYC).", "r²SCAN+SOC single point with band energies (9 atoms, 98 k-points, with a search for the band edges over many further k-points): 3.5 min on 16 vCPUs (Intel Xeon).", "r²SCAN+SOC ground state and band symmetries (9 atoms, 72 k-points): 31 s on 16 vCPUs (Intel Xeon).", "r²SCAN+SOC single point with independent-particle optics (9 atoms, 225 k-points, 6,075-point k-mesh for the optics, 88 empty bands): 16 min on 32 vCPUs (AMD EPYC).", "r²SCAN single point with independent-particle optics (9 atoms, 225 k-points, 6,075-point k-mesh for the optics, 44 empty bands): 2.4 min on 16 vCPUs (AMD EPYC).", "r²SCAN single point with independent-particle optics (9 atoms, 225 k-points, 44 empty bands): 1.7 min on 4 vCPUs (AMD EPYC).", "Together these used 11 vCPU-hours."]}}